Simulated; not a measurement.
{"formula": "Ti5TaC3", "space_group": "C2/m", "property": "Bader charges", "method": {"name": "r²SCAN, with Bader's analysis of the density", "program": "our DFT code", "known_error": "In our tests on over 100 crystals, our DFT code's and VASP's mean charges of an element differed by 0.01 e in the median, and by about 0.3 e at most, in perchlorates, where our DFT code's match a calculation with all the electrons."}, "notes": ["Sites are numbered by element in the order of the structure's list, and are given only where an element's atoms differ by 0.05 e or more.", "A Bader charge is not an oxidation state: in a salt it's usually smaller, and in an alloy it also counts how the atoms share the space.", "Our own script averages the atoms' charges, and gives any maximum of the density on a bond between two like atoms of a non-metal or metalloid to those atoms.", "Electrons between the atoms, as in an electride, count as an atom's unless the density has a maximum there.", "The values leave out spin–orbit coupling."], "structure": {"cell": {"a": 9.509, "b": 7.107, "c": 7.805, "beta": 115.04}, "sites": [["Ti", "4g", 0, 0.2995, 0], ["Ti", "4i", 0.2333, 0, 0.0289], ["Ti", "4i", 0.432, 0, 0.6343], ["Ti", "8j", 0.1689, 0.2018, 0.6692], ["Ta", "4i", 0.0989, 0, 0.3006], ["C", "2a", 0, 0, 0], ["C", "2c", 0, 0, 0.5], ["C", "4i", 0.3343, 0, 0.8348], ["C", "4i", 0.3361, 0, 0.332]], "relaxed_in": "r²SCAN", "starting_structure": "a calculated one from the Alexandria database"}, "values": {"mean_charges_e": {"Ti": 1.31, "Ta": 0.47, "C": -2.34}, "charges_of_unlike_sites_e": {"Ti1": 1.31, "Ti2": 1.21, "Ti3": 1.37, "Ti4": 1.33}, "mean_basin_volumes_Å3": {"Ti": 11.3, "Ta": 20.1, "C": 14.3}}, "ground_state": {"method": "r²SCAN", "program": "our DFT code", "energy_above_hull_meV_per_atom": 28, "magnetic_order": "none"}, "run_times": {"this_property": ["Our DFT code, r²SCAN single point with Bader charges (18 atoms, 378 k-points): 45 s on 16 vCPUs (Intel Xeon)."]}}